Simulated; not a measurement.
{"formula": "Ca4Nb2O9", "space_group": "P2_1/c", "property": "relaxed structure and formation energy", "method": {"name": "r²SCAN", "program": "dft", "known_error": "On oxides and halides in our tests, it missed measured formation enthalpies by 0.07 eV per atom and volumes by 1% on average. Its competing phases and elements may have used one too. Put on one zero, their energies agreed within 0.13 meV per atom in nine of ten, but about one magnetic run in fifty ended in another state."}, "notes": ["A learned potential took the relaxation's first steps, and DFT finished it. No distortion of lower symmetry was looked for, except any that an order of spins or orbitals brings, so the crystal may be unstable against one.", "The hull is built from a list of measured and predicted phases of these elements, in the same method. Most of those were relaxed by a learned potential and then loosely by DFT, which in a few left the potential's cell as it was.", "In our tests the cohesive energies of 22 transition metals missed by 0.4 eV per atom on average, and a compound carries its elements' errors in proportion.", "A label such as Ca1 counts that element's sites, in the structure's order.", "The formation energy is relative to fcc Ca, bcc Nb and O₂ molecules.", "The relaxed crystal is itself among the listed phases, one from the Materials Project.", "In a wide-gap oxide of Ti, V, Nb, Ta, Mo or W, the gap in r²SCAN is typically 0 to 15% below the measured edge of absorption, by our tests."], "values": {"formation_energy_eV_per_atom": -3.243, "energy_above_hull_meV_per_atom": 0, "cohesive_energy_eV_per_atom": 6.36, "band_gap_eV": 3.9, "gap_is_direct": false, "least_direct_gap_eV": 3.93, "density_g_per_cm3": 4.25, "volume_Å3_per_atom": 12.78, "magnetic_order": "none", "dimensions_of_bonding": 3, "is_polar": false, "nearest_neighbours_Å": {"Nb–O": 1.9, "Ca–O": 2.26}, "neighbours": {"Ca1 and Ca2": "6 O at 2.26 to 2.30 Å [CaO₆ octahedron, angles 83 to 97°]", "Ca3": "8 O at 2.30 to 2.98 Å [1 more O at 3.35 Å]", "Ca4": "8 O at 2.33 to 2.78 Å [1 more O at 3.31 Å]", "Ca5": "7 O at 2.27 to 2.90 Å [1 more O at 3.18 Å]", "Nb1 and Nb2": "6 O at 1.90 to 2.18 Å [NbO₆ octahedron, uneven bonds, angles 82 to 96°]", "O1": "2 Nb at 2.06 and 2.18 Å (152° apart) and 3 Ca (1 at 2.43, 1 at 2.57 and 1 at 2.72 Å)", "O2, O7 and O8": "1 Nb at 1.90 to 1.92 Å and 3 Ca at 2.27 to 2.55 Å", "O3": "1 Nb at 1.92 Å and 4 Ca (3 at 2.30 to 2.53 and 1 at 2.98 Å)", "O4 and O6": "1 Nb at 1.91 to 1.93 Å and 4 Ca (2 at 2.26 to 2.33 and 2 at 2.66 to 2.90 Å)", "O5": "2 Nb at 2.09 and 2.12 Å (146° apart) and 2 Ca at 2.34 and 2.37 Å", "O9": "2 Nb at 2.03 and 2.17 Å and 3 Ca (1 at 2.33, 1 at 2.70 and 1 at 2.78 Å)"}, "shortest_distances_of_other_pairs_Å": {"Ca–Ca": 3.18, "Ca–Nb": 3.24}, "lowest_mixture_of_other_formulas": [{"formula": "Ca2Nb2O7", "space_group": "P2_1", "share_of_atoms": 0.733, "formation_energy_eV_per_atom": -3.2, "structure_is_from": "the Materials Project"}, {"formula": "CaO", "space_group": "Fm-3m", "share_of_atoms": 0.267, "formation_energy_eV_per_atom": -3.219, "structure_is_from": "the Materials Project"}], "energy_above_that_mixture_meV_per_atom": -38}, "structure": {"cell": {"a": 9.82, "b": 5.522, "c": 17.049, "beta": 123.98}, "sites": [["Ca", "2a", 0, 0, 0], ["Ca", "2d", 0.5, 0, 0.5], ["Ca", "4e", 0.0449, 0.0204, 0.3917], ["Ca", "4e", 0.2865, 0.5022, 0.7705], ["Ca", "4e", 0.3776, 0.0165, 0.0738], ["Nb", "4e", 0.1768, 0.5103, 0.3371], ["Nb", "4e", 0.3301, 0.5082, 0.1621], ["O", "4e", 0.0474, 0.7005, 0.7502], ["O", "4e", 0.1244, 0.616, 0.4246], ["O", "4e", 0.1714, 0.1699, 0.5515], ["O", "4e", 0.1995, 0.7019, 0.6291], ["O", "4e", 0.2232, 0.0926, 0.7342], ["O", "4e", 0.2636, 0.2096, 0.4026], ["O", "4e", 0.3798, 0.6778, 0.3989], ["O", "4e", 0.4435, 0.6183, 0.1066], ["O", "4e", 0.479, 0.2133, 0.2175]], "relaxed_in": "r²SCAN", "before_relaxation": {"source": "a calculated one from the Materials Project", "space_group": "P2_1/c", "cell": {"a": 9.877, "b": 5.551, "c": 17.139, "beta": 123.96}, "sites": [["Ca", "2a", 0, 0, 0], ["Ca", "2d", 0.5, 0, 0.5], ["Ca", "4e", 0.0448, 0.0212, 0.3915], ["Ca", "4e", 0.2871, 0.5023, 0.7709], ["Ca", "4e", 0.3767, 0.0166, 0.0734], ["Nb", "4e", 0.1768, 0.5106, 0.3372], ["Nb", "4e", 0.3299, 0.5082, 0.162], ["O", "4e", 0.0479, 0.6981, 0.75], ["O", "4e", 0.1256, 0.6181, 0.4257], ["O", "4e", 0.1709, 0.1707, 0.5504], ["O", "4e", 0.1987, 0.7001, 0.6291], ["O", "4e", 0.2219, 0.0944, 0.7335], ["O", "4e", 0.2639, 0.2079, 0.4029], ["O", "4e", 0.3813, 0.6786, 0.3988], ["O", "4e", 0.4446, 0.6197, 0.1066], ["O", "4e", 0.4789, 0.2113, 0.2173]]}}, "notes_on_the_results": {"notes": ["Through its 6 to 8 O, each Ca shares faces with 0 to 2 Ca and 0 to 2 Nb, edges with 2 to 6 Ca and 0 to 4 Nb, and corners with 2 to 7 Ca and 1 to 6 Nb. Through its 6 O, Nb1 shares a face with 1 Ca, edges with 5 Ca, and corners with 5 Ca and 3 Nb (Nb–O–Nb 146 to 152°). Through its 6 O, Nb2 shares faces with 2 Ca, edges with 4 Ca, and corners with 5 Ca and 3 Nb (Nb–O–Nb 146 to 151°).", "Another structure of this formula, one from the Materials Project in space group P2_1/c too but with its atoms arranged differently, lies 15 meV per atom above the crystal.", "No moments survive from a start with parallel spins.", "The band gap is indirect, from the zone-boundary point k = (0.5, 0.5, −0.5) to Γ. The least direct gap lies at Γ. Here k is in the reciprocal axes of the conventional cell."]}, "run_times": {"relaxation_and_ground_state": ["The learned potential PET-MAD, first guess at the structure, which DFT may not use (60 atoms): 23 s on 4 vCPUs (Intel Xeon).", "r²SCAN single point, 2 runs (60 atoms): 18 s (16 k-points, spin-polarised) and 22 s (60 k-points) on 16 vCPUs (AMD EPYC).", "r²SCAN relaxation (60 atoms, 16 k-points, 5 steps): 18 s on 16 vCPUs (AMD EPYC).", "r²SCAN single point with band energies, 3 runs (60 atoms, 16 k-points): from 14 s (bands at 15 k-points) to 29 s (bands at 41 k-points) on 16 vCPUs (AMD EPYC), summing to 70 s.", "Together these used 36 vCPU-minutes."]}}